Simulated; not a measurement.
{"formula": "CsGdZnTeSe2", "space_group": "Cmcm", "property": "relaxed structure and formation energy", "method": {"name": "r²SCAN+rVV10", "program": "dft"}, "notes": ["A learned potential took the relaxation's first steps, and DFT finished it. No distortion of lower symmetry was looked for, except any that an order of spins or orbitals brings, so the crystal may be unstable against one.", "The values with spin–orbit coupling rest on a further run, with no atom moved and the spins started along c. All the others leave it out.", "The hull is built from a list of measured and predicted phases of these elements, in the same method. Most of those were relaxed by a learned potential and then loosely by DFT, which in a few left the potential's cell as it was.", "Our list of phases has no other structure of this formula, so none was compared.", "Its gap is called direct or indirect in the zone of the magnetic cell, which is twice as large as the crystal's primitive cell and folds its bands.", "The gap in r²SCAN+rVV10 is typically 20 to 30% too narrow, by our tests.", "With spin–orbit coupling a gap in r²SCAN+rVV10 is usually too narrow, so it needn't be nearer the real one than the gap without.", "r²SCAN+rVV10 can choose the wrong magnetic order, or give one to a crystal that really has none."], "caution": "Some of these results are doubtful; see the notes after them.", "values": {"formation_energy_eV_per_atom": -1.508, "energy_above_hull_meV_per_atom": 18, "cohesive_energy_eV_per_atom": 3.95, "band_gap_eV": 2.3, "gap_is_direct": false, "least_direct_gap_eV": 2.34, "density_g_per_cm3": 5.32, "volume_Å3_per_atom": 33.33, "magnetic_order": "antiferromagnetic", "kind_of_order_is_decided_in_this_method": true, "net_moment_μB_per_formula_unit": 0.0, "formation_energy_with_spin_orbit_eV_per_atom": -1.505, "band_gap_with_spin_orbit_eV": 2.03, "dimensions_of_bonding": 3, "is_polar": false, "nearest_neighbours_Å": {"Zn–Se": 2.44, "Zn–Te": 2.71, "Gd–Se": 2.9, "Cs–Se": 3.64}, "neighbours": {"Cs": "6 Se (4 at 3.64 and 2 at 4.44 Å), 2 Te at 3.78 Å, 2 Zn at 4.03 Å and 2 Cs at 4.24 Å", "Gd": "4 Se at 2.90 Å and 2 Te at 3.10 Å [GdSe₄Te₂ octahedron, angles 86 to 94°]", "Zn": "2 Se at 2.44 Å (115° apart) and 2 Te at 2.71 Å [ZnSe₂Te₂ tetrahedron, angles 103 to 115°]", "Te": "2 Zn at 2.71 Å (103° apart), 2 Gd at 3.10 Å and 2 Cs at 3.78 Å", "Se": "1 Zn at 2.44 Å, 2 Gd at 2.90 Å and 3 Cs (2 at 3.64 and 1 at 4.44 Å)"}, "shortest_distances_of_other_pairs_Å": {"Gd–Zn": 3.59}, "lowest_mixture_of_other_formulas": [{"formula": "CsGdZnSe3", "space_group": "Cmcm", "share_of_atoms": 0.667, "formation_energy_eV_per_atom": -1.642}, {"formula": "CsGdZnTe3", "space_group": "Cmcm", "share_of_atoms": 0.333, "formation_energy_eV_per_atom": -1.295, "structure_is_from": "the Materials Project"}], "energy_above_that_mixture_meV_per_atom": 18}, "structure": {"cell": {"a": 4.238, "b": 16.511, "c": 11.43}, "sites": [["Cs", "4c", 0, 0.238, 0.25], ["Gd", "4a", 0, 0, 0], ["Zn", "4c", 0, 0.5303, 0.25], ["Te", "4c", 0, 0.9279, 0.25], ["Se", "8f", 0, 0.3905, 0.5697]], "relaxed_in": "r²SCAN+rVV10", "before_relaxation": {"source": "a calculated one from the Open Quantum Materials Database", "space_group": "Cmcm", "cell": {"a": 4.276, "b": 16.925, "c": 11.543}, "sites": [["Cs", "4c", 0, 0.2357, 0.25], ["Gd", "4a", 0, 0, 0], ["Zn", "4c", 0, 0.528, 0.25], ["Te", "4c", 0, 0.9269, 0.25], ["Se", "8f", 0, 0.3929, 0.5702]]}}, "notes_on_the_results": {"notes": ["Through its 2 Te and 4 Se, Gd shares edges with 2 Gd and 4 Zn, and corners with 2 Gd (Gd–Te–Gd 135°). Through its 2 Te and 2 Se, Zn shares edges with 4 Gd, and corners with 2 Zn (Zn–Te–Zn 103°). That count leaves out Cs.", "The formation energy is relative to bcc Cs, ferromagnetic hcp Gd, hcp Zn, trigonal Te and trigonal Se.", "Its band edges weren't searched for again with spin–orbit coupling, so its gap with that may be too wide."], "on_the_method": {"known_error": "On compounds with a large volume per atom in our tests, it missed measured formation enthalpies by 0.06 eV per atom and volumes by 1.7% on average. Its competing phases and elements may have used any of our builds. Put on one zero, their energies agreed within 0.13 meV per atom in nine of ten, but about one magnetic run in fifty ended in another state."}}, "run_times": {"relaxation_and_ground_state": ["The learned potential PET-OMat, first guess at the structure, which DFT may not use (12 atoms): 10 s on 4 vCPUs (AMD EPYC).", "r²SCAN+rVV10 single point, 5 runs (12 atoms, spin-polarised): from 20 s (24 k-points, light settings) to 57 s (48 k-points, light settings) on 4 vCPUs (Intel Xeon), summing to 3.2 min.", "r²SCAN+rVV10 single point, 10 runs (spin-polarised): from 6 s (24 atoms, 12 k-points, light settings) to 50 s (24 atoms, 72 k-points) on 16 vCPUs, summing to 3.4 min.", "r²SCAN+rVV10 relaxation (12 atoms, 24 k-points, spin-polarised, 6 steps): 42 s on 16 vCPUs (Intel Xeon).", "r²SCAN+rVV10 single point with band energies, 3 runs (24 atoms, spin-polarised): from 11 s (8 k-points, bands at 12 k-points) to 40 s (72 k-points, bands at 54 k-points) on 16 vCPUs (AMD EPYC), summing to 82 s.", "r²SCAN+rVV10+SOC single point with band energies (24 atoms, 8 k-points, bands at 12 k-points): 57 s on 16 vCPUs (AMD EPYC).", "Together these used 1.9 vCPU-hours."]}}